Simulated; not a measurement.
{"formula": "Sc4Te3Se", "space_group": "Cmmm", "property": "orbital make-up of the electronic states", "method": {"name": "r²SCAN, with Löwdin's projections of the states", "program": "our DFT code", "known_error": "In our tests on 61 crystals, our DFT code and VASP agreed within 0.05 eV on a centre and 1 point on a share nine times in ten, but another choice of orbitals often changes a share by 10 to 60% of itself, and typically moves a centre by 0.1 eV, or by 0.3 for an early metal's d and 0.7 for a metal's p."}, "notes": ["Our DFT code projects the states on free atoms' orbitals, made orthogonal by Löwdin's method, and our own script averages over energy, so counts and shares are approximate.", "A shell's centre is the mean energy of the middle 80% of its filled states, over all its element's atoms, and its marks are the means around their 10% and 90% points. Its count includes its share of the bonds, so a formally empty shell has one too.", "Energies are from the Fermi level, and states are counted down to −17 eV. A shell may have gaps between its marks, so its centre is a mean and needn't be a level. Weight in a distant band can pull a mark far out, and the centre too.", "Densities of states are of both spins, and are converged to about 5%, except beside narrow peaks and in dips. Those at the Fermi level are averaged over about 0.1 eV, so beside a steep edge they take in its tail.", "The rest of the states lies in shells that aren't named, such as most elements' outer s, or in no orbital, as between the atoms. Most metals' empty p shells aren't projected on, so their neighbours' counts and shares take in part of that weight.", "The d shell of Sc is wide enough to take in part of the neighbours' states, so its weight in the filled states and at the Fermi level can be too high.", "These states are calculated without spin–orbit coupling, which would split Se 4p and Te 5p."], "values": {"filled_shells": {"Sc 3d": {"electrons_per_atom": 2.0, "centre_eV": -2.77, "lower_mark_eV": -7.7, "upper_mark_eV": -0.2}, "Te 5s": {"electrons_per_atom": 1.7, "centre_eV": -12.73, "lower_mark_eV": -13.3, "upper_mark_eV": -11.7}, "Te 5p": {"electrons_per_atom": 4.7, "centre_eV": -4.35, "lower_mark_eV": -6.0, "upper_mark_eV": -2.9}, "Se 4p": {"electrons_per_atom": 4.7, "centre_eV": -5.45, "lower_mark_eV": -6.5, "upper_mark_eV": -4.3}}, "states_at_the_fermi_level_per_eV_per_atom": 0.62, "mean_states_per_eV_per_atom_in_ranges_from_the_fermi_level": {"−1.5 to 0 eV": 0.33, "−0.3 to 0 eV": 0.56, "0 to 0.3 eV": 0.65, "0 to 1.5 eV": 1.55}, "shares_at_the_fermi_level_percent": {"Sc 3d": 89, "Te 5p": 4, "the rest": 7}, "states_at_the_fermi_level_per_eV_per_atom_of_its_element": {"Sc 3d": 1.11, "Te 5s": 0.005, "Te 5p": 0.059, "Se 4p": 0.023}}, "structure": {"cell": {"a": 8.182, "b": 11.585, "c": 4.091}, "sites": [["Sc", "4g", 0.218, 0, 0], ["Sc", "4j", 0, 0.2301, 0.5], ["Te", "2c", 0.5, 0, 0.5], ["Te", "4e", 0.25, 0.25, 0], ["Se", "2d", 0, 0, 0.5]], "relaxed_in": "r²SCAN", "starting_structure": "a calculated one from the Alexandria database"}, "ground_state": {"method": "r²SCAN", "program": "our DFT code", "energy_above_hull_meV_per_atom": 73, "magnetic_order": "none"}, "notes_on_the_results": {"notes": ["Within 1.5 eV of the Fermi level the density of states, per eV and atom and averaged over about 0.1 eV, is highest (2.94) at +1.35 eV. Within 1.5 eV of the Fermi level it is lowest (0.041) at the lower end of that range."]}, "run_times": {"this_property": ["Our DFT code, r²SCAN single point with density of states (8 atoms, 324 k-points, 1,600-point k-mesh for the density of states): 19 s on 16 vCPUs (AMD EPYC)."]}}